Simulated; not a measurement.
{"formula": "Ba4Cu", "space_group": "Cmce", "property": "electric field gradients and quadrupole couplings", "method": {"name": "r²SCAN+rVV10", "program": "dft", "known_error": "In our tests on 74 crystals, none a known magnet or with a U, 83 quadrupole couplings lay typically 10% from the measured ones, but small ones can be far off, and in four salts with nearly degenerate d orbitals Fe's Mössbauer splittings were mostly 1.6 to 3 times too large."}, "notes": ["The gradients are for atoms at rest. Vzz is the tensor's principal value of largest size. A coupling is the size of eQVzz/h, for the isotope's tabulated quadrupole moment Q (Stone, IAEA, INDC(NDS)-0833, 2021). A site's number counts its element's sites in the structure's order.", "The gradients are those of the magnetic state, whose order, uneven filling of the orbitals or slight distortion can give a site a gradient or an asymmetry that the structure's symmetry forbids. Where it makes a site's atoms differ, the largest is given. An NQR line leaves out the hyperfine field of that order, which would split it.", "The remaining notes are on the crystal's structure and ground state.", "r²SCAN+rVV10 can give a metal moments that are too large, or that the real one lacks, and can choose the wrong order."], "caution": "Some of these results are doubtful; see the notes after them.", "structure": {"cell": {"a": 9.191, "b": 15.889, "c": 7.351}, "sites": [["Ba", "8e", 0.25, 0.0843, 0.25], ["Ba", "8f", 0, 0.1647, 0.7441], ["Cu", "4a", 0, 0, 0]], "relaxed_in": "r²SCAN+rVV10", "starting_structure": "a calculated one from the Alexandria database"}, "values": {"sites": {"Ba1": {"Vzz_1e21_V_per_m2": -5.82, "asymmetry": 0.73, "isotope": "137Ba", "quadrupole_coupling_size_MHz": 33.2, "highest_NQR_line_MHz": 18.0}, "Ba2": {"Vzz_1e21_V_per_m2": -4.92, "asymmetry": 0.2, "isotope": "137Ba", "quadrupole_coupling_size_MHz": 28.1, "highest_NQR_line_MHz": 14.1}, "Cu": {"Vzz_1e21_V_per_m2": -0.76, "asymmetry": 0.68, "Vzz_axis": "along a", "isotope": "63Cu", "quadrupole_coupling_size_MHz": 4.04, "highest_NQR_line_MHz": 2.17}}}, "ground_state": {"method": "r²SCAN+rVV10", "program": "dft", "energy_above_hull_meV_per_atom": 35, "magnetic_order": "ferromagnetic"}, "notes_on_the_results": {"notes": ["By Löwdin's projections, Cu's d orbitals hold 9.79 electrons, and dxy + dx²−y² − (dxz + dyz)/2 − dz² is 0.00, with z along the axis of Vzz. These counts move charge from anions to cations, so they compare only between sites with like neighbours, and to about 0.03 electron. A positive imbalance makes Vzz more positive, but uneven p orbitals, which aren't counted, often outweigh it.", "At Ba1 and Ba2, a coarser mesh of k-points may change the gradient by up to a quarter, or by 0.04 × 10²¹ V/m² where it is small."]}, "run_times": {"this_property": ["r²SCAN+rVV10 single point with electric field gradients, with its SCF unconverged, 2 runs (10 atoms, 756 k-points, spin-polarised): 8.8 to 12 min each on 16 vCPUs (AMD EPYC).", "r²SCAN+rVV10 single point with electric field gradients (10 atoms, 756 k-points, spin-polarised): 8.0 min on 32 vCPUs (AMD EPYC).", "r²SCAN+rVV10 single point with electric field gradients (10 atoms, 360 k-points, spin-polarised): 10 min on 16 vCPUs (AMD EPYC).", "r²SCAN+rVV10 single point (10 atoms, 160 k-points, spin-polarised): 8.5 min on 16 vCPUs (AMD EPYC).", "Together these used 15 vCPU-hours."]}}